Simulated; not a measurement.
{"formula": "Ca2HfO4", "space_group": "Pbca", "property": "spin–orbit splittings at the band edges", "method": {"name": "r²SCAN with spin–orbit coupling", "program": "dft", "known_error": "In our tests on 11 semiconductors with no atom heavier than tellurium, r²SCAN's split-off energies were typically 5% under the measured ones (in Carrier and Wei, arXiv:cond-mat/0403409), while its gaps are usually too narrow, and its spin splittings have had only one test against measurement (Sakano et al., arXiv:1205.3005)."}, "notes": ["The bands, and so the gap, were made self-consistent with spin–orbit coupling, with no atom moved.", "The crystal has an inversion, which with time reversal keeps every level twofold, so no band's spins are split.", "Coordinates of k are in the reciprocal axes of the conventional cell.", "The remaining notes are on the crystal's structure and ground state.", "The gap in r²SCAN is typically 20 to 30% too narrow, by our tests."], "caution": "The crystal's structure or ground state is in some doubt; see the notes after the results.", "values": {"r²SCAN_gap_without_the_coupling_eV": 4.94, "r²SCAN_gap_with_the_coupling_eV": 4.93, "valence_top_at": "near k = (0.29, 0.17, 0.33)", "conduction_bottom_at": "Γ", "valence_spin_splitting_meV": 0, "valence_spin_splitting_coefficient_α_eV_Å": 0, "conduction_spin_splitting_meV": 0, "conduction_spin_splitting_coefficient_α_eV_Å": 0}, "structure": {"cell": {"a": 5.639, "b": 5.766, "c": 11.841}, "sites": [["Ca", "8c", 0.0107, 0.0551, 0.3452], ["Hf", "4a", 0, 0, 0], ["O", "8c", 0.0955, 0.0416, 0.8321], ["O", "8c", 0.1971, 0.1989, 0.5337]], "relaxed_in": "r²SCAN", "starting_structure": "a calculated one from the Alexandria database"}, "ground_state": {"method": "r²SCAN", "program": "dft", "energy_above_hull_meV_per_atom": 37, "magnetic_order": "none"}, "notes_on_the_results": {"notes": ["Without the coupling, neither edge is a threefold level that lies clear of the other bands, so no split-off energy is given.", "The remaining notes are on the crystal's structure and ground state.", "Another structure of this formula, one from the Materials Project in space group Pbam, lies 34 meV per atom below the crystal."]}, "run_times": {"this_property": ["r²SCAN+SOC single point with band energies (28 atoms, 24 k-points, with a search for the band edges over many further k-points): 38 s on 16 vCPUs (AMD EPYC)."]}}